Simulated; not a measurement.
{"formula": "Al5Si", "space_group": "P-62m", "property": "relaxed structure and formation energy", "method": {"name": "r²SCAN", "program": "dft", "known_error": "On alloys and other crystals with few anions or none in our tests, it missed measured formation enthalpies by 0.05 eV per atom and volumes by 1.5% on average. Its competing phases and elements may have used any of our builds. Put on one zero, their energies agreed within 0.13 meV per atom in nine of ten, but about one magnetic run in fifty ended in another state."}, "notes": ["A learned potential took the relaxation's first steps, and DFT finished it. No distortion of lower symmetry was looked for, except any that an order of spins or orbitals brings, so the crystal may be unstable against one.", "The hull is built from a list of measured and predicted phases of these elements, in the same method. Most of those were relaxed by a learned potential and then loosely by DFT, which in a few left the potential's cell as it was.", "The states at the Fermi level are averaged over about 0.1 eV.", "A label such as Al1 counts that element's sites, in the structure's order.", "The formation energy is relative to fcc Al and diamond Si.", "Our list of phases has no other structure of this formula, so none was compared."], "values": {"formation_energy_eV_per_atom": 0.131, "energy_above_hull_meV_per_atom": 131, "cohesive_energy_eV_per_atom": 3.64, "band_gap_eV": 0.0, "states_at_fermi_level_per_eV_per_atom": 0.39, "unenhanced_sommerfeld_coefficient_mJ_per_K2_per_mol_of_atoms": 0.92, "density_g_per_cm3": 2.89, "volume_Å3_per_atom": 15.59, "magnetic_order": "none", "dimensions_of_bonding": 3, "is_polar": false, "nearest_neighbours_Å": {"Al–Al": 2.76, "Al–Si": 2.79}, "neighbours": {"Al1": "3 Si at 2.79 Å and 9 Al (3 at 2.79 and 6 at 2.82 Å) [anticuboctahedron]", "Al2": "10 Al (2 at 2.76, 4 at 2.80 and 4 at 2.82 Å) and 2 Si at 2.81 Å [anticuboctahedron]", "Si": "12 Al (6 at 2.79 and 6 at 2.81 Å) [anticuboctahedron]"}, "lowest_mixture_of_other_formulas": [{"formula": "Al", "share_of_atoms": 0.833}, {"formula": "Si", "share_of_atoms": 0.167}], "energy_above_that_mixture_meV_per_atom": 131}, "structure": {"cell": {"a": 4.833, "c": 4.624}, "sites": [["Al", "2c", "1/3", "2/3", 0], ["Al", "3g", 0.3303, 0, 0.5], ["Si", "1a", 0, 0, 0]], "relaxed_in": "r²SCAN", "before_relaxation": {"source": "a calculated one from the Alexandria database", "space_group": "P-62m", "cell": {"a": 4.881, "c": 4.697}, "sites": [["Al", "2c", "1/3", "2/3", 0], ["Al", "3g", 0.3295, 0, 0.5], ["Si", "1a", 0, 0, 0]]}}, "notes_on_the_results": {"notes": ["No moments survive from a start with parallel spins."]}, "run_times": {"relaxation_and_ground_state": ["The learned potential PET-MAD, first guess at the structure, which DFT may not use (6 atoms): 10 s on 4 vCPUs (AMD EPYC).", "r²SCAN single point, 3 runs (6 atoms): from 6 s (5×5×5 k-mesh, spin-polarised) to 9 s (8×8×8 k-mesh, spin-polarised, light settings) on 4 vCPUs (AMD EPYC), summing to 21 s.", "r²SCAN relaxation, 2 runs (6 atoms, 8 steps): 11 s (8×8×8 k-mesh) and 17 s (1,100 k-points) on 4 vCPUs (AMD EPYC).", "r²SCAN single point with band energies (6 atoms, 576 k-points, bands at 200 k-points): 11 s on 4 vCPUs (AMD EPYC).", "Together these used 4.7 vCPU-minutes."]}}